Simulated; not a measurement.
{"formula": "CaMg14VO16", "space_group": "Pmmm", "property": "relaxed structure and formation energy", "method": {"name": "r²SCAN+U (U = 1 eV on V)", "program": "dft", "known_error": "On oxides and halides with a U in our tests, it missed measured formation enthalpies by 0.03 eV per atom and volumes by 1% on average. Its competing phases and elements may have used any of our builds. Put on one zero, their energies agreed within 0.13 meV per atom in nine of ten, but about one magnetic run in fifty ended in another state."}, "notes": ["A learned potential took the relaxation's first steps, and DFT finished it. No distortion of lower symmetry was looked for, except any that an order of spins or orbitals brings, so the crystal may be unstable against one.", "The hull is built from a list of measured and predicted phases of these elements, in the same method. Most of those were relaxed by a learned potential and then loosely by DFT, which in a few left the potential's cell as it was.", "The energies of the metals with a U, and of O₂, F₂ and Cl₂, each have a shift that is fitted to measured formation enthalpies.", "A label such as Mg1 counts that element's sites, in the structure's order.", "The formation energy is relative to fcc Ca, hcp Mg, V's fitted energy and O₂'s fitted energy.", "In our tests on oxides, the gap in r²SCAN with a U missed measured ones by 0.5 eV on average, and was about as often too wide as too narrow.", "r²SCAN+U can choose the wrong magnetic order, or give one to a crystal that really has none."], "caution": "Some of these results are doubtful; see the notes after them.", "structure": {"cell": {"a": 4.274, "b": 8.497, "c": 8.538}, "sites": [["Ca", "1a", 0, 0, 0], ["Mg", "1e", 0, 0.5, 0], ["Mg", "1g", 0, 0.5, 0.5], ["Mg", "2o", 0.5, 0.2557, 0], ["Mg", "2p", 0.5, 0.2513, 0.5], ["Mg", "2s", 0.5, 0, 0.2545], ["Mg", "2t", 0.5, 0.5, 0.2508], ["Mg", "4u", 0, 0.2535, 0.2527], ["V", "1c", 0, 0, 0.5], ["O", "1b", 0.5, 0, 0], ["O", "1d", 0.5, 0, 0.5], ["O", "1f", 0.5, 0.5, 0], ["O", "1h", 0.5, 0.5, 0.5], ["O", "2m", 0, 0.2643, 0], ["O", "2n", 0, 0.256, 0.5], ["O", "2q", 0, 0, 0.2579], ["O", "2r", 0, 0.5, 0.2524], ["O", "4v", 0.5, 0.2498, 0.2505]], "relaxed_in": "r²SCAN+U (U = 1 eV on V)", "before_relaxation": {"source": "a calculated one from the Materials Project", "space_group": "Pmmm", "cell": {"a": 4.329, "b": 8.596, "c": 8.641}, "sites": [["Ca", "1a", 0, 0, 0], ["Mg", "1e", 0, 0.5, 0], ["Mg", "1g", 0, 0.5, 0.5], ["Mg", "2o", 0.5, 0.2555, 0], ["Mg", "2p", 0.5, 0.2511, 0.5], ["Mg", "2s", 0.5, 0, 0.2544], ["Mg", "2t", 0.5, 0.5, 0.2506], ["Mg", "4u", 0, 0.2533, 0.2526], ["V", "1c", 0, 0, 0.5], ["O", "1b", 0.5, 0, 0], ["O", "1d", 0.5, 0, 0.5], ["O", "1f", 0.5, 0.5, 0], ["O", "1h", 0.5, 0.5, 0.5], ["O", "2m", 0, 0.2641, 0], ["O", "2n", 0, 0.2561, 0.5], ["O", "2q", 0, 0, 0.2573], ["O", "2r", 0, 0.5, 0.2524], ["O", "4v", 0.5, 0.2495, 0.2504]]}}, "values": {"formation_energy_eV_per_atom": -2.962, "energy_above_hull_meV_per_atom": 46, "band_gap_eV": 2.09, "density_g_per_cm3": 3.68, "volume_Å3_per_atom": 9.69, "magnetic_order": "antiferromagnetic", "kind_of_order_is_decided_in_this_method": true, "net_moment_μB_per_formula_unit": 0.0, "dimensions_of_bonding": 3, "is_polar": false, "nearest_neighbours_Å": {"Mg–O": 2.0, "V–O": 2.07, "Ca–O": 2.14}, "neighbours": {"Ca": "6 O (2 at 2.14, 2 at 2.20 and 2 at 2.25 Å) [CaO₆ octahedron]", "Mg1 and Mg2": "6 O at 2.00 to 2.16 Å [MgO₆ octahedron]", "Mg3, Mg4, Mg5, Mg6 and Mg7": "6 O at 2.08 to 2.17 Å [MgO₆ octahedron, angles 88 to 94°]", "V": "6 O (2 at 2.07, 2 at 2.14 and 2 at 2.18 Å) [VO₆ octahedron]", "O1": "2 Ca at 2.14 Å and 4 Mg at 2.17 Å", "O2": "4 Mg (2 at 2.10 and 2 at 2.13 Å) and 2 V at 2.14 Å", "O3, O4, O8 and O9": "6 Mg at 2.08 to 2.16 Å", "O5": "5 Mg (1 at 2.00, 2 at 2.14 and 2 at 2.16 Å) and 1 Ca at 2.25 Å", "O6": "5 Mg (1 at 2.07, 2 at 2.11 and 2 at 2.14 Å) and 1 V at 2.18 Å", "O7": "1 V at 2.07 Å, 4 Mg (2 at 2.14 and 2 at 2.15 Å) and 1 Ca at 2.20 Å"}, "shortest_distances_of_other_pairs_Å": {"Mg–Mg": 2.97, "Mg–V": 2.99, "Ca–Mg": 3.05}, "lowest_mixture_of_other_formulas": [{"formula": "MgO", "space_group": "Fm-3m", "share_of_atoms": 0.875, "formation_energy_eV_per_atom": -3.047, "structure_is_from": "the Materials Project"}, {"formula": "CaV2O4", "space_group": "P2_1/c", "share_of_atoms": 0.073, "formation_energy_eV_per_atom": -2.81, "structure_is_from": "the Materials Project"}, {"formula": "CaO", "space_group": "Fm-3m", "share_of_atoms": 0.042, "formation_energy_eV_per_atom": -3.293, "structure_is_from": "the Materials Project"}, {"formula": "V", "share_of_atoms": 0.01}], "energy_above_that_mixture_meV_per_atom": 46}, "notes_on_the_results": {"notes": ["Through its 6 O, Ca shares edges with 12 Mg, and corners with 2 Ca (Ca–O–Ca 180°), 2 Mg and 2 V. Through its 6 O, each Mg shares edges with 0 to 2 Ca, 8 to 12 Mg and 0 to 2 V, and corners with 0 to 2 Ca, 4 to 6 Mg (Mg–O–Mg 175 to 180°) and 0 to 2 V. Through its 6 O, V shares edges with 12 Mg, and corners with 2 Ca, 2 Mg and 2 V (V–O–V 180°).", "Another structure of this formula, one from the Materials Project in space group P4/mmm, lies 2 meV per atom below the crystal, which counts as a tie, and has nearly the same volume.", "The lowest calculated mixture of competing phases rests on the fitted energy of V, with which that metal's compounds are usually off by 0.1 eV for each of its atoms, and seldom by over 0.3. Alloys and other metal-rich compounds of V are left out in r²SCAN+U, and one of them might lower the mixture.", "Occupations of the d shells' natural orbitals, out of 1 for each spin, with U = 1 eV on V: V, majority 0.99 × 3, 0.17, 0.15 and minority 0.15, 0.13, 0.06, 0.05 × 2.", "Whether the band gap is direct is left open, since the calculated cell, of 64 atoms, is nearly 32 copies of a smaller one, whose bands it folds together."]}, "run_times": {"relaxation_and_ground_state": ["The learned potential PET-OMat, first guess at the structure, which DFT may not use (32 atoms): 7 s on 4 vCPUs (Intel Xeon).", "r²SCAN+U single point, 3 runs (32 atoms, 32 k-points): from 14 s (light settings) to 35 s (spin-polarised) on 4 vCPUs (AMD EPYC), summing to 68 s.", "r²SCAN+U single point, 10 runs (spin-polarised): from 10 s (64 atoms, 16 k-points, light settings) to 42 s (64 atoms, 72 k-points) on 16 vCPUs, summing to 2.9 min.", "r²SCAN+U relaxation, 2 runs (spin-polarised): 18 s (32 atoms, 32 k-points, 5 steps) and 51 s (64 atoms, 72 k-points, 4 steps) on 16 vCPUs (AMD EPYC).", "r²SCAN+U single point with band energies, 2 runs (64 atoms, 72 k-points, spin-polarised): 43 s (bands at 16 k-points) and 54 s (bands at 46 k-points) on 16 vCPUs (AMD EPYC).", "Together these used 95 vCPU-minutes."]}}